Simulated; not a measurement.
{"formula": "VCoRhCu", "space_group": "F-43m", "property": "orbital make-up of the electronic states", "method": {"name": "r²SCAN, with Löwdin's projections of the states", "program": "our DFT code", "known_error": "In our tests on 61 crystals, our DFT code and VASP agreed within 0.05 eV on a centre and 1 point on a share nine times in ten, but another choice of orbitals often changes a share by 10 to 60% of itself, and typically moves a centre by 0.1 eV, or by 0.3 for an early metal's d and 0.7 for a metal's p."}, "notes": ["Our DFT code projects the states on free atoms' orbitals, made orthogonal by Löwdin's method, and our own script averages over energy, so counts and shares are approximate.", "A shell's centre is the mean energy of the middle 80% of its filled states, over all its element's atoms, and its marks are the means around their 10% and 90% points. Its count includes its share of the bonds, so a formally empty shell has one too.", "Energies are from the Fermi level, and states are counted down to −12 eV, or −17 for V 3d. A shell may have gaps between its marks, so its centre is a mean and needn't be a level. Weight in a distant band can pull a mark far out, and the centre too.", "Densities of states are of both spins, and are converged to about 5%, except beside narrow peaks and in dips. Those at the Fermi level are averaged over about 0.1 eV, so beside a steep edge they take in its tail.", "The rest of the states lies in shells that aren't named, such as most elements' outer s, or in no orbital, as between the atoms. Most metals' empty p shells aren't projected on, so their neighbours' counts and shares take in part of that weight.", "The remaining notes are on the crystal's structure and ground state.", "r²SCAN puts the magnetic metals Cr, Fe and Co too low in energy beside many of their compounds, so one that has been made can seem unstable, most of all where that element is among its competing phases.", "r²SCAN can give a metal moments that are too large, or that the real one lacks, and can choose the wrong order."], "caution": "The crystal's structure or ground state is in some doubt; see the notes after the results.", "structure": {"cell": {"a": 5.808}, "sites": [["V", "4a", 0, 0, 0], ["Co", "4c", 0.25, 0.25, 0.25], ["Rh", "4d", 0.75, 0.75, 0.75], ["Cu", "4b", 0.5, 0.5, 0.5]], "relaxed_in": "r²SCAN", "starting_structure": "a calculated one from the Alexandria database"}, "values": {"filled_shells": {"V 3d": {"electrons_per_atom": 3.9, "centre_eV": -2.35, "lower_mark_eV": -4.8, "upper_mark_eV": -0.5}, "Co 3d": {"electrons_per_atom": 7.8, "centre_eV": -2.17, "lower_mark_eV": -4.2, "upper_mark_eV": -0.6}, "Rh 4d": {"electrons_per_atom": 8.3, "centre_eV": -3.26, "lower_mark_eV": -5.1, "upper_mark_eV": -1.0}, "Cu 3d": {"electrons_per_atom": 9.7, "centre_eV": -2.83, "lower_mark_eV": -4.4, "upper_mark_eV": -1.2}}, "states_at_the_fermi_level_per_eV_per_atom": 0.45, "mean_states_per_eV_per_atom_in_ranges_from_the_fermi_level": {"−1.5 to 0 eV": 1.36, "−0.3 to 0 eV": 0.66, "0 to 0.3 eV": 0.48, "0 to 1.5 eV": 1.1}, "shares_at_the_fermi_level_percent": {"V 3d": 32, "Co 3d": 26, "Rh 4d": 16, "Cu 3d": 7, "the rest": 19}, "states_at_the_fermi_level_per_eV_per_atom_of_its_element": {"V 3d": 0.57, "Co 3d": 0.46, "Rh 4d": 0.29, "Cu 3d": 0.13}}, "ground_state": {"method": "r²SCAN", "program": "our DFT code", "energy_above_hull_meV_per_atom": 92, "magnetic_order": "antiferromagnetic"}, "notes_on_the_results": {"notes": ["Within 1.5 eV of the Fermi level the density of states, per eV and atom and averaged over about 0.1 eV, is highest (2.54) at −1.45 eV. It stays above half of that from −1.88 to −1.07 eV, which reaches beyond those 1.5 eV. Within 1.5 eV of the Fermi level it is lowest (0.43) at +0.05 eV.", "The remaining notes are on the crystal's structure and ground state.", "In its magnetic order, a distortion strains the crystal by up to 1.5%, which is averaged out in the structure that is given."]}, "run_times": {"this_property": ["Our DFT code, r²SCAN single point with density of states (16 atoms, 6×6×6 k-mesh, 1,452-point k-mesh for the density of states, spin-polarised): 1.7 min on 16 vCPUs (AMD EPYC)."]}}